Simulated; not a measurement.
{"formula": "Mg2MnRh5B2", "space_group": "P4/mbm", "property": "Bader charges", "method": {"name": "r²SCAN, with Bader's analysis of the density", "program": "our DFT code", "known_error": "In our tests on over 100 crystals, our DFT code's and VASP's mean charges of an element differed by 0.01 e in the median, and by about 0.3 e at most, in perchlorates, where our DFT code's match a calculation with all the electrons."}, "notes": ["Sites are numbered by element in the order of the structure's list, and are given only where an element's atoms differ by 0.05 e or more.", "A Bader charge is not an oxidation state: in a salt it's usually smaller, and in an alloy it also counts how the atoms share the space.", "Our own script averages the atoms' charges, and gives any maximum of the density on a bond between two like atoms of a non-metal or metalloid to those atoms.", "Electrons between the atoms, as in an electride, count as an atom's unless the density has a maximum there.", "The remaining notes are on the crystal's structure and ground state.", "r²SCAN can give a metal moments that are too large, or that the real one lacks, and can choose the wrong order."], "structure": {"cell": {"a": 9.391, "c": 2.908}, "sites": [["Mg", "4g", 0.177, 0.677, 0], ["Mn", "2a", 0, 0, 0], ["Rh", "2c", 0, 0.5, 0.5], ["Rh", "8j", 0.0706, 0.2182, 0.5], ["B", "4g", 0.3746, 0.8746, 0]], "relaxed_in": "r²SCAN", "starting_structure": "a calculated one from the Materials Cloud three-dimensional crystals database, as copied in the data set Massive Atomic Diversity"}, "values": {"mean_charges_e": {"Mg": 1.63, "Mn": 0.71, "Rh": -0.8, "B": 0.0}, "charges_of_unlike_sites_e": {"Rh1": -0.65, "Rh2": -0.83}, "mean_basin_volumes_Å3": {"Mg": 5.3, "Mn": 10.8, "Rh": 18.5, "B": 7.2}}, "ground_state": {"method": "r²SCAN", "program": "our DFT code", "energy_above_hull_meV_per_atom": 0, "magnetic_order": "antiferromagnetic"}, "run_times": {"this_property": ["Our DFT code, r²SCAN single point with Bader charges (80 atoms, 96 k-points, spin-polarised): 5.6 min on 16 vCPUs (AMD EPYC)."]}}